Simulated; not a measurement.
{"formula": "La5Zn2Ge", "space_group": "I4/mcm", "property": "plasma frequency and Fermi velocity", "method": {"name": "r²SCAN", "program": "The DFT code and BoltzTraP2 26.3.1", "known_error": "In our tests on 28 metals, its plasma frequencies missed the measured ones by 13% in the median and were mostly too high, most of all in the magnets Fe and FeSn, at 1.7 and 2.6 times the measured."}, "notes": ["BoltzTraP2 interpolated the bands from 2041 irreducible k-points. The sums over the Fermi surface are at 300 K, without spin–orbit coupling. The plasma frequency is Drude's, unscreened. All electrons are taken to have one mean free path λ, which isn't calculated. Correlations that make electrons heavier are left out.", "These are the figures of the magnetic order that is given, and can change much with that order."], "caution": "The crystal's structure or ground state is in some doubt; see the notes after the results.", "values": {"plasma_frequency_eV": 1.95, "rms_fermi_velocity_1e5_m_per_s": 2.12, "resistivity_times_mean_free_path_1e-16_ohm_m2": 30.8, "lowest_plasma_frequency_eV": 1.45, "highest_plasma_frequency_eV": 2.16, "resistivity_times_mean_free_path_along_best_axis_1e-16_ohm_m2": 25.8, "resistivity_times_mean_free_path_along_worst_axis_1e-16_ohm_m2": 50.5, "spin_polarisation_of_current_percent": -8}, "structure": {"cell": {"a": 7.856, "c": 15.262}, "sites": [["La", "4c", 0, 0, 0], ["La", "16l", 0.1702, 0.6702, 0.1531], ["Zn", "8h", 0.3841, 0.8841, 0], ["Ge", "4a", 0, 0, 0.25]], "relaxed_in": "r²SCAN", "starting_structure": "a calculated one from the Alexandria database"}, "ground_state": {"method": "r²SCAN", "program": "dft", "energy_above_hull_meV_per_atom": 42, "magnetic_order": "ferrimagnetic", "kind_of_order_is_decided_in_this_method": false}, "notes_on_the_results": {"notes": ["The plasma frequency is 2.16 eV in the ab plane and 1.45 along c, with a root mean square of 1.95.", "The resistivity times λ is 25.8 × 10⁻¹⁶ Ω m² in the ab plane and 50.5 along c, with a harmonic mean of 30.8.", "The mean plasma frequency is 1.32 eV for the majority spin and 1.44 eV for the minority spin, which add in squares. In these sums the two spins have 0.28 and 0.68 states per eV and atom, with root-mean-square velocities of 2.63 and 1.85 × 10⁵ m/s. With one relaxation time, the current's spin polarisation is 8%, in favour of the minority spin.", "The remaining notes are on the crystal's structure and ground state.", "The magnetic order is undecided, since the lowest states are too close to rank with confidence. DFT often gives a metal weak moments that the real one lacks, so this one's may not be real."]}, "run_times": {"this_property": ["r²SCAN single point with band energies, 13 runs (16 atoms, 200 k-points, spin-polarised): from 41 s (bands at 20 k-points) to 3.5 min (bands at 320 k-points) on 16 vCPUs (AMD EPYC), summing to 32 min.", "BoltzTraP2, band interpolation and Boltzmann transport, 6 runs (16 atoms): from 4 s (23 bands, 50 irreducible k-points) to 55 s (24 bands, 2,041 irreducible k-points) on 4 vCPUs (AMD EPYC), summing to 92 s.", "Together these used 8.7 vCPU-hours."]}}